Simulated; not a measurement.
{"formula": "Ba4PtCu", "space_group": "P2/m", "property": "Bader charges", "method": {"name": "r²SCAN+rVV10, with Bader's analysis of the density", "program": "our DFT code", "known_error": "In our tests on over 100 crystals, our DFT code's and VASP's mean charges of an element differed by 0.01 e in the median, and by about 0.3 e at most, in perchlorates, where our DFT code's match a calculation with all the electrons."}, "notes": ["Sites are numbered by element in the order of the structure's list, and are given only where an element's atoms differ by 0.05 e or more.", "A Bader charge is not an oxidation state: in a salt it's usually smaller, and in an alloy it also counts how the atoms share the space.", "Our own script averages the atoms' charges, and gives any maximum of the density on a bond between two like atoms of a non-metal or metalloid to those atoms.", "The values leave out spin–orbit coupling."], "caution": "Some of these results are doubtful; see the notes after them.", "values": {"mean_charges_e": null}, "structure": {"cell": {"a": 7.787, "b": 4.59, "c": 8.028, "beta": 110.52}, "sites": [["Ba", "2m", 0.2325, 0, 0.7571], ["Ba", "2n", 0.2354, 0.5, 0.2369], ["Pt", "1a", 0, 0, 0], ["Cu", "1f", 0, 0.5, 0.5]], "relaxed_in": "r²SCAN+rVV10", "starting_structure": "a calculated one from the Alexandria database"}, "ground_state": {"method": "r²SCAN+rVV10", "program": "our DFT code", "energy_above_hull_meV_per_atom": 67, "magnetic_order": "ferromagnetic", "kind_of_order_is_decided_in_this_method": false}, "notes_on_the_results": {"notes": ["A run for this analysis departs from the ground state's: a moment differs by 0.41 μB. So one of the two isn't converged, or they are in different states. For that reason its figures, which follow, don't count as the crystal's values.", "Bader charges, in e, as each element's mean: Ba +0.80, Pt −1.82 and Cu −1.39.", "Where an element's atoms differ, their charges by site are: Ba1 +0.76 and Ba2 +0.84.", "The atoms' regions have mean volumes, in Å³, of: Ba 45.7, Pt 43.7 and Cu 42.0.", "The remaining notes are on the crystal's structure and ground state.", "The magnetic order is undecided, since no order with opposed spins was tried. DFT often gives a metal weak moments that the real one lacks, so this one's may not be real."]}, "run_times": {"this_property": ["Our DFT code, r²SCAN+rVV10 single point with Bader charges (6 atoms, 336 k-points, spin-polarised): 83 s on 16 vCPUs (AMD EPYC)."]}}